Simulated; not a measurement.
{"reaction": "InH3(C2H4) → InH3 + C2H4", "what": "Loss of C2H4 from (ethylene)trihydridoindium as a neutral molecule, in the gas", "ligands": {"C2H4": "ethylene"}, "about": "Each species is calculated as one uncharged molecule in vacuum, in its lowest form found, whatever its form in a real solid, liquid or vapour. Molecules are chosen to fill series, and some have never been made.", "series": ["Loss of C2H4 from MH3(C2H4) as a neutral molecule, in the gas", "Loss of L from InH3L as a neutral molecule, in the gas", "Loss of C2H4 from In(C2H4)Z3 as a neutral molecule, in the gas"], "method": {"program": "The DFT code, in Gaussian basis sets, with all electrons and scalar relativity (X2C).", "structures": "Shapes, conformers and spins were searched with the learned potential OrbMol-v2. The lowest few of each spin were then relaxed in PBE0-D3(BJ), which also gave the harmonic vibrations. That used x2c-TZVPPall on C and H, and the energies' basis on other atoms.", "energies": "Single points on those structures, each with a search for lower electronic states, in x2c-TZVPPall (quadruple zeta from K on) with added diffuse functions, and with no counterpoise correction. Open shells are unrestricted, and so is a singlet where that lowers it. Each species has the spin that is lowest in ωB97M-V, which is the main method. ωB97M(2) is a double hybrid.", "CCSD(T)": "On restricted Hartree–Fock orbitals, in x2c-TZVPPall, plus MP2's change on going to x2c-QZVPPall with added diffuse functions. Hf to Hg instead have cc-pwCVTZ-PP and cc-pwCVQZ-PP, with core potentials. The valence is correlated, with any shells just under it, and the rest is frozen. It isn't extrapolated to a complete basis.", "thermal_terms": "An ideal gas at 1 bar, of rigid rotors with PBE0-D3(BJ)'s unscaled harmonic vibrations. The entropy of modes under about 100 cm⁻¹ is damped by Grimme's formula. Only one conformer counts, so entropies and free energies of floppy molecules are rough. All the methods share these terms, and the spin–orbit shift.", "charges_and_bond_orders": "Intrinsic charges and spin populations come from the DFT code's own form of intrinsic atomic orbitals, and bond orders are Wiberg–Mayer indices in similar orbitals.", "spin_orbit_coupling": "Its shift is that of self-consistent two-component PBE0, in a triple-zeta basis with spin–orbit core potentials on heavy atoms. A light degenerate radical has its first-order lowering instead, and a free F, Cl or Br atom has its hydride's shift plus that lowering (an atom's from the DFT code's built-in PBE atom)."}, "check_against_measurements": "On 25 measured binding enthalpies of neutral ligands (mostly CO on transition metals, and amines and ethers on group 13), ωB97M-V is off by a mean of 13 kJ/mol (12%), and misses the marks that were set beforehand. Its changes between like molecules are 52% off, and 23 of the 27 clear ones have the right sign. The other methods' mean errors are PBE0-D3(BJ) 14% (a miss), r²SCAN-D4 17% (a miss), ωB97M(2) 27% (a miss), CCSD(T) 9.9% on 18. CCSD(T)'s leaves out 2 cases with a free Cu atom or opposed spins, withheld by a rule made after this check showed that such values can be far off.", "check_of_the_search": "Of 139 random reactions that were searched again, with 2.5 times the effort and other random starts, 0 of 263 species and 2 of 32 saddles came out over 4 kJ/mol lower. The largest fall in a barrier was 41 kJ/mol (13%). The reaction enthalpies moved by a mean of 0.1 kJ/mol (0.04%). That leaves out 1 whose repeat hadn't ended.", "products_less_reactants": {"enthalpy_at_298_K_kJ_per_mol": {"ωB97M-V": 33.1, "PBE0-D3(BJ)": 34.8, "r²SCAN-D4": 37.6, "ωB97M(2)": 33.7, "CCSD(T)": 32.2}, "agreement": "The 5 values agree on its sign. They span 5 kJ/mol, or 16% of ωB97M-V's.", "its_parts_kJ_per_mol": {"ωB97M-V electronic energy": 39.7, "spin–orbit shift": -0.1, "PBE0-D3(BJ) zero-point energy": -7.8, "heating to 298 K": 1.3}, "PBE0-D3(BJ)_entropy_at_298_K_J_per_mol_K": 110, "ωB97M-V_Gibbs_energy_at_1_bar_kJ_per_mol": {"298 K": 0, "500 K": -22, "700 K": -44}, "D3(BJ)_dispersion's_part_of_PBE0's_value_kJ_per_mol": 7.7}, "the_broken_bond_in_PBE0-D3(BJ)": {"ligand": "C2H4", "binds": "by 2 of its 2 possible donor atoms", "distances_Å": {"In–C": [2.816, 2.816]}, "sum_of_those_bonds'_orders": 0.27, "ligand's_intrinsic_charge_e": 0.13, "ligand's_Bader_charge_e": 0.06, "electronic_energy_to_part_the_unrelaxed_fragments_kJ_per_mol": 45, "their_relaxation_afterwards_kJ_per_mol": {"the rest": -3, "the ligand": 0}}, "ceilings_on_the_rate": {"method": "A rough ceiling, as no path was searched: the equilibrium constant, times the rate at which the two products would rejoin if every collision of hard spheres 5 Å across did so, and at most kT/h. A barrier to rejoining, a change of spin or the need to line up makes the real rate lower, perhaps by powers of ten. It's the forward rate alone, in the high-pressure limit, so a small molecule at a reactor's pressure can be far slower, and a surface far faster. The rates aren't checked against measurements, and an error of 10 kJ/mol changes one 8-fold at 300 °C. The methods share their entropies, whose error can be tenfold too, and isn't in the spread.", "200 °C": {"log10_of_the_rate_per_s": {"ωB97M-V": 12.1, "PBE0-D3(BJ)": 11.9, "r²SCAN-D4": 11.6, "ωB97M(2)": 12.0, "CCSD(T)": 12.2}, "spread_across_methods_in_powers_of_ten": 0.6, "in_ωB97M-V": {"set_by": "the products' parting", "ΔH_kJ_per_mol": 31, "log10_of_the_prefactor_of_exp(−ΔH/RT)_per_s": 15.5}}, "300 °C": {"log10_of_the_rate_per_s": {"ωB97M-V": 12.6, "PBE0-D3(BJ)": 12.5, "r²SCAN-D4": 12.2, "ωB97M(2)": 12.6, "CCSD(T)": 12.7}, "spread_across_methods_in_powers_of_ten": 0.5, "in_ωB97M-V": {"set_by": "the products' parting", "ΔH_kJ_per_mol": 29, "log10_of_the_prefactor_of_exp(−ΔH/RT)_per_s": 15.3}}, "400 °C": {"log10_of_the_rate_per_s": {"ωB97M-V": 13.0, "PBE0-D3(BJ)": 12.9, "r²SCAN-D4": 12.7, "ωB97M(2)": 13.0, "CCSD(T)": 13.1}, "spread_across_methods_in_powers_of_ten": 0.4, "in_ωB97M-V": {"set_by": "the products' parting", "ΔH_kJ_per_mol": 28, "log10_of_the_prefactor_of_exp(−ΔH/RT)_per_s": 15.2}}}, "species": [{"species": "InH3(C2H4)", "name": "(ethylene)trihydridoindium", "formula": "C2H7In", "spin": "singlet", "starts_relaxed": {"by the learned potential": 48, "by DFT, until clearly higher": 1}, "in_PBE0-D3(BJ)": {"bonds_to_the_centre": [{"ligand": "H", "count": 3, "distances_Å": {"In–H": 1.729}, "bond_order": 0.94, "relaxed_force_constant_N_per_m": 184, "ligand's_intrinsic_charge_e": -0.19}, {"ligand": "C2H4", "count": 1, "binds": "by 2 of its 2 possible donor atoms", "distances_Å": {"In–C": [2.816, 2.816]}, "sum_of_those_bonds'_orders": 0.27, "ligand's_intrinsic_charge_e": 0.13}], "angles_degrees": {"C2H4–In–H": [94], "H–In–H": [119, 120]}, "centre's_charge_e": {"intrinsic": 0.44, "Bader": 1.08}, "dipole_moment_D": 2.28, "highest_filled_level_eV": -7.73, "orbital_gap_eV": 6.67, "zero_point_energy_kJ_per_mol": 185.4, "entropy_at_298_K_J_per_mol_K": 338, "strongest_harmonic_infrared_bands_[cm⁻¹,km/mol]": [[599, 279], [616, 300], [1013, 112], [1786, 594], [1802, 20]], "atoms_Å": "In 0.000 0.000 0.000; H 1.621 0.601 -0.034; H -0.998 0.301 1.380; H -0.742 -0.558 -1.460; C 0.800 -2.693 0.187; C 0.683 -2.309 1.459; H 1.720 -2.543 -0.367; H -0.009 -3.193 -0.331; H 1.504 -1.833 1.984; H -0.225 -2.482 2.024"}}, {"species": "InH3", "name": "indium trihydride", "formula": "H3In", "spin": "singlet", "starts_relaxed": {"by the learned potential": 16, "by DFT, until clearly higher": 3}, "in_PBE0-D3(BJ)": {"bonds_to_the_centre": [{"ligand": "H", "count": 3, "distances_Å": {"In–H": 1.725}, "bond_order": 0.94, "relaxed_force_constant_N_per_m": 189, "ligand's_intrinsic_charge_e": -0.18}], "angles_degrees": {"H–In–H": [120]}, "centre's_charge_e": {"intrinsic": 0.55, "Bader": 1.1}, "dipole_moment_D": 0.0, "highest_filled_level_eV": -8.17, "orbital_gap_eV": 6.27, "zero_point_energy_kJ_per_mol": 43.5, "entropy_at_298_K_J_per_mol_K": 229, "strongest_harmonic_infrared_bands_[cm⁻¹,km/mol]": [[603, 333], [622, 185], [1812, 604]], "atoms_Å": "In 0.000 0.000 0.000; H -1.164 -0.651 -1.095; H 1.631 -0.562 -0.040; H -0.467 1.212 1.135"}}, {"species": "C2H4", "name": "ethylene", "formula": "C2H4", "smiles": "C=C", "spin": "singlet"}], "run_times": ["search over shapes, conformers and spins, with the learned potential OrbMol-v2, 3 runs (4 to 10 atoms): 14 to 55 s each on 4 vCPUs (AMD EPYC).", "PBE0-D3(BJ) relaxations and vibrations, in the DFT code, 3 runs (4 to 10 atoms): 10 to 76 s each on 4 vCPUs (AMD EPYC).", "single points in four functionals, with PBE0's charges and bond orders, in the DFT code, 3 runs (4 to 10 atoms): 17 to 78 s each on 4 vCPUs (AMD EPYC).", "PBE0 single points without and with spin–orbit coupling, in the DFT code, 3 runs (4 to 10 atoms): 3 to 6 s each on 4 vCPUs (AMD EPYC).", "CCSD(T) in a triple-zeta basis, and MP2 in a quadruple-zeta one, in the DFT code (10 atoms): 27 s on 8 vCPUs (AMD EPYC).", "CCSD(T) in a triple-zeta basis, and MP2 in a quadruple-zeta one, in the DFT code, 2 runs (4 to 6 atoms): 5 to 9 s each on 4 vCPUs (AMD EPYC).", "PBE0-D3(BJ) single points of the two unrelaxed fragments, in the DFT code (4 atoms): 8 s on 4 vCPUs (AMD EPYC)."]}